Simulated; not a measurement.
{"formula": "Na2GaPuBr6", "space_group": "R3", "property": "magnetic ground state among collinear orders", "method": {"name": "r²SCAN+U (U = 1 eV on Pu)", "program": "dft", "known_error": "Our tests don't give its error for the magnetic order of a compound of Np or Pu, and it can choose the wrong order, or give one to a crystal that really has none."}, "notes": ["The moments are spins alone, and a site's is that within a sphere whose radius is about 0.4 of its atom's shortest bond.", "The values with spin–orbit coupling rest on a further run, with no atom moved and the spins started along c. All the others leave it out. A small change in an actinide's spin doesn't show that the coupling matters little.", "The moments on plutonium are the spins alone, without the orbital moment, which opposes the spin and is usually as large or larger. The real moments on plutonium, and their order, may be quite different, or they may vanish. With five 5f electrons plutonium's real moment is about 1 μB at most, and with six it is zero, so a larger spin here doesn't mean a larger real moment."], "caution": "Some of these results are doubtful; see the notes after them.", "structure": {"cell": {"a": 7.47, "c": 20.446}, "sites": [["Na", "3a", 0, 0, 0], ["Na", "3a", 0, 0, 0.4898], ["Ga", "3a", 0, 0, 0.1943], ["Pu", "3a", 0, 0, 0.6831], ["Br", "9b", 0.0214, 0.7115, 0.5925], ["Br", "9b", 0.0181, 0.3395, 0.7558]], "relaxed_in": "r²SCAN+U (U = 1 eV on Pu)", "starting_structure": "a calculated one from the Alexandria database"}, "values": {"magnetic_order": "ferromagnetic", "kind_of_order_is_decided_in_this_method": false, "net_moment_μB_per_formula_unit": 5.0, "magnetisation_T": 0.18, "site_moments_μB": {"Pu": 4.81}, "with_spin_orbit": {"sizes_of_spin_moments_μB": {"Pu": 4.65}, "net_spin_moment_μB_per_formula_unit": 4.86}, "without_it_on_the_same_k_points": {"sizes_of_spin_moments_μB": {"Pu": 4.81}, "net_spin_moment_μB_per_formula_unit": 5.0}, "list_of_orders": [{"order": "parallel spins", "energy_meV_per_magnetic_atom": 0}, {"order": "spins opposed in 2/3 of the Pu–Pu pairs at 7.47 Å and none at 8.05 Å", "energy_meV_per_magnetic_atom": 0.0}, {"order": "spins opposed in 2/3 of the Pu–Pu pairs at 7.47 Å and all at 8.05 Å", "energy_meV_per_magnetic_atom": 0.1}, {"order": "spins opposed in none of the Pu–Pu pairs at 7.47 Å and all at 8.05 Å", "energy_meV_per_magnetic_atom": 0.1}]}, "ground_state": {"method": "r²SCAN+U", "program": "dft", "energy_above_hull_meV_per_atom": 51}, "notes_on_the_results": {"notes": ["By their coarse meshes of k-points, the list's energies can be several meV off.", "The magnetic order is undecided, since the lowest states are too close to rank with confidence. One of them has opposed spins and no net moment, and the values are for another. The spins lie 7.5 Å or more apart and hardly couple, so they would be paramagnetic at all but the lowest temperatures.", "This is the lowest state found from eight collinear starts. The list's distances and energies, per Pu, are from rougher runs with fewer k-points, on the structure relaxed from parallel spins. With the full k-points, and relaxed only where that promised a gain, the best other state lies within 0.1 meV per Pu of it. The gap depends on the order: in r²SCAN+U and on the same k-points, another state, with opposed spins and no net moment, has a gap that is 0.10 eV wider.", "An order of the f orbitals shifts atoms by up to 0.03 Å, which is averaged out in the structure that is given. Before that averaging, Pu has 6 Br (2 at 2.88, 3 at 2.90 and 1 at 2.92 Å).", "The electrons with a U may settle in several states, and this is the lowest that a search found in this cell. The orbitals with a U have less symmetry than the starting structure, and the atoms were free to follow. A run that starts from free atoms' orbitals, with high parallel spins, ends instead in another insulating state. That lies 5 meV per atom above the lowest state that a search of the orbitals finds, with both on a starting guess that a learned potential had relaxed and DFT hadn't."]}}